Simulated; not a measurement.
{"formula": "AgBO2", "space_group": "C2/c", "property": "effective masses", "method": {"name": "r²SCAN+rVV10 without spin–orbit coupling or phonons, as the bare bands' conductivity masses, averaged over each edge's carriers at 300 K", "program": "The DFT code and BoltzTraP2 26.3.1", "known_error": "In our tests against HSE06 with spin–orbit coupling, r²SCAN's mean masses were 8% off for the electrons of 12 semiconductors and 13% off for the holes of nine, which were mostly too light."}, "notes": ["A carrier's mass is the harmonic mean over directions.", "The distance to the next band is the least at one k-point, among the states within 0.1 eV of the edge.", "Coordinates of k are in the reciprocal axes of the conventional cell.", "The remaining notes are on the crystal's structure and ground state.", "r²SCAN+rVV10 puts Cu's and Ag's filled d levels too high, so such a compound's gap is typically 0.8 to 1.5 eV too narrow, and can close."], "caution": "The crystal's structure or ground state is in some doubt; see the notes after the results.", "values": {"electron_mass_mₑ": 0.72, "electron_masses_by_direction_mₑ": {"normal to the bc plane": 0.41, "along b": 0.88, "along c": 1.8}, "electron_density_of_states_mass_mₑ": 0.84, "effective_density_of_conduction_states_at_300_K_per_cm3": 1.9e+19, "conduction_bottom_at": "Γ", "distance_to_the_next_conduction_band_eV": 3.92, "hole_mass_mₑ": 2.2, "hole_masses_by_direction_mₑ": {"at 8° from a": 1.8, "along b": 2.0, "at 8° from the normal to the ab plane": 3.4}, "hole_density_of_states_mass_mₑ": 3.5, "effective_density_of_valence_states_at_300_K_per_cm3": 1.6e+20, "valence_top_at": "near k = (0.14, 0, 0.12)", "distance_to_the_next_valence_band_eV": 0.65}, "structure": {"cell": {"a": 6.25, "b": 8.13, "c": 4.022, "beta": 110.76}, "sites": [["Ag", "4e", 0, 0.1245, 0.25], ["B", "4e", 0, 0.5022, 0.25], ["O", "8f", 0.1294, 0.4054, 0.5698]], "relaxed_in": "r²SCAN+rVV10", "starting_structure": "a calculated one from the Alexandria database"}, "ground_state": {"method": "r²SCAN+rVV10", "program": "dft", "energy_above_hull_meV_per_atom": 87, "magnetic_order": "none"}, "notes_on_the_results": {"notes": ["The remaining notes are on the crystal's structure and ground state.", "Another structure of this formula, one from the Materials Project in space group Pbcn, lies 85 meV per atom below the crystal."]}, "run_times": {"this_property": ["r²SCAN+rVV10 single point with band energies, 2 runs (8 atoms, 96 k-points): 7 s (bands at 1 k-point) and 13 s (bands at 144 k-points) on 4 vCPUs (AMD EPYC).", "r²SCAN+rVV10 single point with band energies, 4 runs (8 atoms, 96 k-points): from 5 s (bands at 292 k-points) to 7 s (bands at 320 k-points) on 16 vCPUs (AMD EPYC), summing to 24 s.", "BoltzTraP2, band interpolation and Boltzmann transport (8 atoms, 3 bands, 658 irreducible k-points): 14 s on 4 vCPUs (AMD EPYC).", "Together these used 8.7 vCPU-minutes."]}}